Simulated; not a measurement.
{"formula": "La3Au2Ge4", "space_group": "C2/m", "property": "relaxed structure and formation energy", "method": {"name": "r²SCAN", "program": "our DFT code", "known_error": "On alloys and other crystals with few anions or none in our tests, it missed measured formation enthalpies by 0.05 eV per atom and volumes by 1.5% on average. Its competing phases and elements may have used any of our builds. Put on one zero, their energies agreed within 0.13 meV per atom in nine of ten, but about one magnetic run in fifty ended in another state."}, "notes": ["A learned potential took the relaxation's first steps, and DFT finished it. No distortion of lower symmetry was looked for, except any that an order of spins or orbitals brings, so the crystal may be unstable against one.", "The values with spin–orbit coupling rest on a further run, with no atom moved. All the others leave it out. In our tests on six compounds, our DFT code and VASP differed by 0.01 eV per atom on average in the coupling's effect on the formation energy.", "The hull is built from a list of measured and predicted phases of these elements, in the same method. Most of those were relaxed by a learned potential and then loosely by DFT, which in a few left the potential's cell as it was.", "In our tests the cohesive energies of 22 transition metals missed by 0.4 eV per atom on average, and a compound carries its elements' errors in proportion.", "The states at the Fermi level are averaged over about 0.1 eV.", "A label such as La1 counts that element's sites, in the structure's order.", "The formation energy is relative to double hcp La, fcc Au and diamond Ge.", "Our list of phases has no other structure of this formula, so none was compared."], "values": {"formation_energy_eV_per_atom": -0.928, "energy_above_hull_meV_per_atom": 0, "cohesive_energy_eV_per_atom": 4.72, "band_gap_eV": 0.0, "states_at_fermi_level_per_eV_per_atom": 0.49, "unenhanced_sommerfeld_coefficient_mJ_per_K2_per_mol_of_atoms": 1.16, "density_g_per_cm3": 8.48, "volume_Å3_per_atom": 23.95, "magnetic_order": "none", "formation_energy_with_spin_orbit_eV_per_atom": -0.944, "band_gap_with_spin_orbit_eV": 0.0, "states_at_fermi_level_with_spin_orbit_per_eV_per_atom": 0.49, "dimensions_of_bonding": 3, "is_polar": false, "nearest_neighbours_Å": {"Ge–Ge": 2.51, "Au–Ge": 2.53, "La–Ge": 3.2}, "neighbours": {"La1": "8 Ge (6 at 3.27 and 2 at 3.37 Å) and 4 Au at 3.39 Å", "La2": "8 Ge at 3.20 to 3.41 Å and 4 Au (1 at 3.28, 1 at 3.30 and 2 at 3.33 Å)", "Au": "3 Ge (1 at 2.53 and 2 at 2.54 Å) and 6 La at 3.28 to 3.39 Å", "Ge1": "1 Ge at 2.51 Å, 2 Au at 2.54 Å and 6 La (1 at 3.27, 2 at 3.29 and 3 at 3.37 Å)", "Ge2": "1 Au at 2.53 Å, 2 Ge at 2.54 Å and 6 La at 3.20 to 3.41 Å"}, "lowest_mixture_of_other_formulas": [{"formula": "La2AuGe3", "space_group": "C2/m", "share_of_atoms": 0.667, "formation_energy_eV_per_atom": -0.89, "structure_is_from": "Alexandria"}, {"formula": "LaAuGe", "space_group": "P6_3mc", "share_of_atoms": 0.333, "formation_energy_eV_per_atom": -0.977, "structure_is_from": "the Materials Project"}], "energy_above_that_mixture_meV_per_atom": -9}, "structure": {"cell": {"a": 11.449, "b": 4.432, "c": 8.654, "beta": 100.92}, "sites": [["La", "2a", 0, 0, 0], ["La", "4i", 0.3366, 0, 0.3305], ["Au", "4i", 0.3841, 0, 0.7164], ["Ge", "4i", 0.0526, 0, 0.3853], ["Ge", "4i", 0.2856, 0, 0.954]], "relaxed_in": "r²SCAN", "before_relaxation": {"source": "a calculated one from the Alexandria database", "space_group": "C2/m", "cell": {"a": 11.41, "b": 4.487, "c": 8.691, "beta": 101.91}, "sites": [["La", "2a", 0, 0, 0], ["La", "4i", 0.3368, 0, 0.3291], ["Au", "4i", 0.3826, 0, 0.7153], ["Ge", "4i", 0.0517, 0, 0.3845], ["Ge", "4i", 0.2858, 0, 0.956]]}}, "notes_on_the_results": {"notes": ["The relaxed crystal is itself among the listed phases, one from Alexandria.", "No lower state came from starting with parallel or opposed spins."]}, "run_times": {"relaxation_and_ground_state": ["The learned potential PET-MAD, first guess at the structure, which DFT may not use (9 atoms): 11 s on 4 vCPUs (Intel Xeon).", "Our DFT code, r²SCAN single point, 4 runs (9 atoms): from 12 s (160 k-points, light settings) to 27 s (50 k-points, spin-polarised) on 4 vCPUs (AMD EPYC), summing to 70 s.", "Our DFT code, r²SCAN single point, 10 runs: from 7 s (9 atoms, 162 k-points, spin-polarised, light settings) to 25 s (18 atoms, 90 k-points, spin-polarised, light settings) on 16 vCPUs (AMD EPYC), summing to 2.4 min.", "Our DFT code, r²SCAN relaxation (9 atoms, 200 k-points, 6 steps): 18 s on 16 vCPUs (AMD EPYC).", "Our DFT code, r²SCAN single point with band energies (9 atoms, 200 k-points, bands at 324 k-points): 24 s on 16 vCPUs (AMD EPYC).", "Our DFT code, r²SCAN single point with density of states (9 atoms, 108 k-points, 864-point k-mesh for the density of states): 16 s on 16 vCPUs (AMD EPYC).", "Our DFT code, r²SCAN+SOC single point with density of states (9 atoms, 108 k-points, 864-point k-mesh for the density of states): 52 s on 16 vCPUs (AMD EPYC).", "Together these used 73 vCPU-minutes."]}}